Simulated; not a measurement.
{"formula": "Li2Cd2O3", "space_group": "C2/m", "property": "orbital make-up of the electronic states", "method": {"name": "r²SCAN, with Löwdin's projections of the states", "program": "our DFT code", "known_error": "In our tests on 61 crystals, our DFT code and VASP agreed within 0.05 eV on a centre and 1 point on a share nine times in ten, but another choice of orbitals often changes a share by 10 to 60% of itself, and typically moves a centre by 0.1 eV, or by 0.3 for an early metal's d and 0.7 for a metal's p."}, "notes": ["Our DFT code projects the states on free atoms' orbitals, made orthogonal by Löwdin's method, and our own script averages over energy, so counts and shares are approximate.", "A shell's centre is the mean energy of the middle 80% of its filled states, over all its element's atoms, and its marks are the means around their 10% and 90% points. Its count includes its share of the bonds, so a formally empty shell has one too.", "What a shell has below the lowest energy that is counted, as in the 2s bands of N, O and F, is left out, so its count can be short.", "In our tests against measurement (in arXiv:1505.05245 and arXiv:2007.11150), r²SCAN put the d states of Zn and Cd 1.6 to 3.2 eV too high.", "Energies are from the valence-band top, and states are counted down to −12 eV, or −17 for Cd 4d. A shell may have gaps between its marks, so its centre is a mean and needn't be a level. Weight in a distant band can pull a mark far out, and the centre too.", "The shares of the highest filled and the lowest empty state are means over any states that are degenerate with them. Those within 0.3 eV can differ, since a flatter band nearby can outweigh that state.", "The remaining notes are on the crystal's structure and ground state.", "The gap of an oxide of Zn, Cd, In or tetravalent Sn in r²SCAN is often half the real one."], "caution": "Some of these results are doubtful; see the notes after them.", "values": {"filled_shells": {"Cd 4d": {"electrons_per_atom": 9.9, "centre_eV": -7.14, "lower_mark_eV": -7.6, "upper_mark_eV": -5.9}, "O 2p": {"electrons_per_atom": 5.3, "centre_eV": -2.1, "lower_mark_eV": -4.8, "upper_mark_eV": -0.7}}, "shares_within_0.3_eV_of_the_valence_band_top_percent": {"O 2p": 87, "Cd 4d": 11, "the rest": 2}, "shares_within_0.3_eV_of_the_conduction_band_bottom_percent": {"O 2p": 22, "Cd 4d": 2, "the rest": 76}, "shares_of_the_highest_filled_state_percent": {"O 2p": 88, "Cd 4d": 11, "the rest": 1}, "shares_of_the_lowest_empty_state_percent": {"O 2p": 18, "Cd 4d": 2, "the rest": 80}}, "structure": {"cell": {"a": 10.584, "b": 3.208, "c": 5.357, "beta": 114.81}, "sites": [["Li", "4i", 0.1795, 0, 0.3288], ["Cd", "4i", 0.395, 0, 0.1558], ["O", "2a", 0, 0, 0], ["O", "4i", 0.2103, 0, 0.7044]], "relaxed_in": "r²SCAN", "starting_structure": "a calculated one from the Alexandria database"}, "ground_state": {"method": "r²SCAN", "program": "our DFT code", "energy_above_hull_meV_per_atom": 55, "magnetic_order": "none"}, "notes_on_the_results": {"notes": ["The rest of the states lies in shells that aren't named, such as most elements' outer s, or in no orbital, as between the atoms. At the conduction-band bottom it is so large that the named shells are a poor description. Most metals' empty p shells aren't projected on, so their neighbours' counts and shares take in part of that weight.", "The remaining notes are on the crystal's structure and ground state.", "Learned potentials relaxed some other structures of this formula and put them higher, and DFT didn't calculate them, so one may still be lower."]}, "run_times": {"this_property": ["Our DFT code, r²SCAN single point with density of states (7 atoms, 600 k-points, 3,888-point k-mesh for the density of states): 22 s on 16 vCPUs (Intel Xeon)."]}}